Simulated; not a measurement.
{"formula": "Ba6P3S", "space_group": "P2_1/c", "property": "Bader charges", "method": {"name": "r²SCAN+rVV10, with Bader's analysis of the density", "program": "our DFT code", "known_error": "In our tests on over 100 crystals, our DFT code's and VASP's mean charges of an element differed by 0.01 e in the median, and by about 0.3 e at most, in perchlorates, where our DFT code's match a calculation with all the electrons."}, "notes": ["Sites are numbered by element in the order of the structure's list, and are given only where an element's atoms differ by 0.05 e or more.", "A Bader charge is not an oxidation state: in a salt it's usually smaller, and in an alloy it also counts how the atoms share the space.", "Our own script averages the atoms' charges, and gives any maximum of the density on a bond between two like atoms of a non-metal or metalloid to those atoms.", "Electrons between the atoms, as in an electride, count as an atom's unless the density has a maximum there.", "The remaining notes are on the crystal's structure and ground state.", "r²SCAN+rVV10 can give a metal moments that are too large, or that the real one lacks, and can choose the wrong order."], "caution": "The crystal's structure or ground state is in some doubt; see the notes after the results.", "values": {"mean_charges_e": {"Ba": 1.21, "P": -1.92, "S": -1.51}, "charges_of_unlike_sites_e": {"Ba1": 1.14, "Ba2": 1.26, "Ba3": 1.24}, "mean_basin_volumes_Å3": {"Ba": 33.8, "P": 45.6, "S": 35.9}}, "structure": {"cell": {"a": 7.668, "b": 8.525, "c": 13.674, "beta": 122.91}, "sites": [["Ba", "4e", 0.0908, 0.0632, 0.2499], ["Ba", "4e", 0.264, 0.6895, 0.0828], ["Ba", "4e", 0.4011, 0.1852, 0.0803], ["P", "2a", 0, 0, 0], ["P", "4e", 0.3022, 0.0994, 0.7521], ["S", "2d", 0.5, 0, 0.5]], "relaxed_in": "r²SCAN+rVV10", "starting_structure": "a calculated one from the Alexandria database"}, "ground_state": {"method": "r²SCAN+rVV10", "program": "our DFT code", "energy_above_hull_meV_per_atom": 108, "magnetic_order": "ferromagnetic", "kind_of_order_is_decided_in_this_method": false}, "notes_on_the_results": {"notes": ["The remaining notes are on the crystal's structure and ground state.", "The magnetic order is undecided, since a rougher run with opposed spins, which are slight within the atomic spheres, ended near or below parallel spins and wasn't followed up."]}, "run_times": {"this_property": ["Our DFT code, r²SCAN+rVV10 single point with Bader charges (20 atoms, 120 k-points, spin-polarised): 1.9 min on 16 vCPUs (AMD EPYC)."]}}